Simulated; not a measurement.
{"formula": "MnPd4Al", "space_group": "C2/m", "property": "altermagnetism and spin splitting", "method": {"name": "r²SCAN", "program": "dft", "known_error": "Its classing of a given order agreed with a second analysis for all 137 antiferromagnets in our tests, so it is as sure as the calculated order and structure."}, "notes": ["The remaining notes are on the crystal's structure and ground state.", "r²SCAN can give a metal moments that are too large, or that the real one lacks, and can choose the wrong order."], "caution": "The crystal's structure or ground state is in some doubt; see the notes after the results.", "structure": {"cell": {"a": 10.65, "b": 2.905, "c": 5.889, "beta": 105.91}, "sites": [["Mn", "2a", 0, 0, 0], ["Pd", "4i", 0.3439, 0, 0.1798], ["Pd", "4i", 0.3476, 0, 0.6654], ["Al", "2c", 0, 0, 0.5]], "relaxed_in": "r²SCAN", "starting_structure": "a calculated one from the Alexandria database"}, "values": {"is_altermagnet": false, "largest_spin_moment_within_a_sphere_μB": 4.06}, "ground_state": {"method": "r²SCAN", "program": "dft", "energy_above_hull_meV_per_atom": 31, "magnetic_order": "antiferromagnetic"}, "notes_on_the_results": {"notes": ["In the calculated order, spins are opposed in all of the Mn–Mn pairs at 2.91 Å. The real crystal's pattern can be another.", "It isn't an altermagnet, since a translation takes one spin's atoms to the other's, which makes the two spins' bands the same at every k-point. None of the orders that were searched is one.", "The remaining notes are on the crystal's structure and ground state.", "In its magnetic order, a distortion strains the crystal by up to 0.2%, which is averaged out in the structure that is given."]}}